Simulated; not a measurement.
{"formula": "SrMg7Zn5", "space_group": "Imm2", "property": "plasma frequency and Fermi velocity", "method": {"name": "r²SCAN", "program": "The DFT code and BoltzTraP2 26.3.1", "known_error": "In our tests on 28 metals, its plasma frequencies missed the measured ones by 13% in the median and were mostly too high, most of all in the magnets Fe and FeSn, at 1.7 and 2.6 times the measured."}, "notes": ["BoltzTraP2 interpolated the bands from 2702 irreducible k-points. The sums over the Fermi surface are at 300 K, without spin–orbit coupling. The plasma frequency is Drude's, unscreened. All electrons are taken to have one mean free path λ, which isn't calculated. Correlations that make electrons heavier are left out."], "structure": {"cell": {"a": 5.462, "b": 9.682, "c": 9.788}, "sites": [["Sr", "2a", 0, 0, 0], ["Mg", "2a", 0, 0, 0.3419], ["Mg", "2a", 0, 0, 0.644], ["Mg", "2b", 0, 0.5, 0.2702], ["Mg", "4d", 0, 0.2899, 0.4979], ["Mg", "4d", 0, 0.3502, 0.99], ["Zn", "2b", 0, 0.5, 0.7142], ["Zn", "8e", 0.2489, 0.2559, 0.7455]], "relaxed_in": "r²SCAN", "starting_structure": "a calculated one from the Alexandria database"}, "values": {"plasma_frequency_eV": 4.93, "rms_fermi_velocity_1e5_m_per_s": 7.3, "resistivity_times_mean_free_path_1e-16_ohm_m2": 15.9, "lowest_plasma_frequency_eV": 4.49, "highest_plasma_frequency_eV": 5.67, "resistivity_times_mean_free_path_along_best_axis_1e-16_ohm_m2": 12.9, "resistivity_times_mean_free_path_along_worst_axis_1e-16_ohm_m2": 18.3}, "ground_state": {"method": "r²SCAN", "program": "dft", "energy_above_hull_meV_per_atom": 10, "magnetic_order": "none"}, "notes_on_the_results": {"notes": ["The plasma frequency is 5.67 eV along a, 4.52 along c and 4.49 along b, with a root mean square of 4.93. On their own k-mesh, these sums have 0.35 states per eV and atom at the Fermi level.", "The resistivity times λ is 12.9 × 10⁻¹⁶ Ω m² along a, 17.8 along c and 18.3 along b, with a harmonic mean of 15.9."]}, "run_times": {"this_property": ["r²SCAN single point with band energies, 10 runs (13 atoms, 160 k-points): from 14 s (bands at 59 k-points) to 74 s (bands at 1,351 k-points) on 16 vCPUs, summing to 7.1 min.", "BoltzTraP2, band interpolation and Boltzmann transport, 5 runs (13 atoms, 6 bands): from 6 s (59 irreducible k-points) to 42 s (2,702 irreducible k-points) on 4 vCPUs (AMD EPYC), summing to 79 s.", "Together these used 2.0 vCPU-hours."]}}